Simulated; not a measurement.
{"series": "on several surfaces: first AlCl₃ monomer binds at X–H and loses Cl as HCl; and in this step an H atom takes the grafted group's Cl, as HCl", "what_changes": "the surface", "about": "These values are gathered from the members' own records, and the series may have further members that aren't given here. A pair of members is compared in the methods that have both. The methods disagree on it if two put it in opposite orders, each by more than any stated margin, and it's otherwise too close to tell if one is within that margin. Signs are counted likewise. A percentage is null where the mean size is within the margin. Agreement between methods doesn't show that they're right.", "quantities": [{"quantity": "the barrier from the lowest earlier minimum on the surface to the saddle, in eV", "methods_and_checks": ["Plane-wave PAW DFT on slabs in the DFT code, with no zero-point terms. A learned potential proposed the structures, r²SCAN+rVV10 converged them, and any other method is a single point on those. This sort of step hasn't been checked against measurements. Where 17 of our saddles' energies from the gas were set against experiments, mostly for small molecules on silicon and metals, r²SCAN+rVV10 was off by 0.38 eV on average (70% of their mean size), and too low in 16. On the same structures the error was 0.30 eV (55%) in rev-vdW-DF2, 0.28 eV (51%) in RPBE. RPBE has no dispersion term, so can put a state that dispersion binds, as it does a large adsorbed molecule, far too high. The methods' agreement is therefore also counted without it."], "members": [{"member": "AlN(10-10), with one NH₂ on each top Al and one H on each top N", "note": "Its radical was aimed by rule, with no wider search.", "r²SCAN+rVV10": 0.88, "HSE06-D3(BJ)": 0.88, "rev-vdW-DF2": 0.61, "RPBE": 0.38, "ωB97M-V": 1.09}, {"member": "α-cristobalite SiO₂(101) with 4.9 single silanols per nm²", "note": "Its radical was aimed by rule, with no wider search.", "r²SCAN+rVV10": 0.98, "HSE06-D3(BJ)": 1.01, "rev-vdW-DF2": 0.71, "RPBE": 0.71, "ωB97M-V": 1.21}], "agreement": {"margin": 0.03, "all methods but RPBE": {"on_each_member's_sign": {"agree": 2, "disagree": 0}, "on_each_pair's_order": {"agree": 1, "disagree": 0}}, "all methods": {"on_each_member's_sign": {"agree": 2, "disagree": 0}, "on_each_pair's_order": {"agree": 1, "disagree": 0}}, "HSE06-D3(BJ) against r²SCAN+rVV10": {"on_each_member's_sign": {"agree": 2, "disagree": 0}, "on_each_pair's_order": {"agree": 1, "disagree": 0}, "mean_difference": 0.015, "mean_absolute_difference_as_percent_of_the_mean_size": 1.6, "mean_absolute_difference_in_changes_between_members_as_percent_of_their_mean_size": 30.0}, "rev-vdW-DF2 against r²SCAN+rVV10": {"on_each_member's_sign": {"agree": 2, "disagree": 0}, "on_each_pair's_order": {"agree": 1, "disagree": 0}, "mean_difference": -0.27, "mean_absolute_difference_as_percent_of_the_mean_size": 29.0, "mean_absolute_difference_in_changes_between_members_as_percent_of_their_mean_size": 0.0}, "ωB97M-V against r²SCAN+rVV10": {"on_each_member's_sign": {"agree": 2, "disagree": 0}, "on_each_pair's_order": {"agree": 1, "disagree": 0}, "mean_difference": 0.22, "mean_absolute_difference_as_percent_of_the_mean_size": 23.7, "mean_absolute_difference_in_changes_between_members_as_percent_of_their_mean_size": 20.0}, "RPBE against r²SCAN+rVV10": {"on_each_member's_sign": {"agree": 2, "disagree": 0}, "on_each_pair's_order": {"agree": 1, "disagree": 0}, "mean_difference": -0.385, "mean_absolute_difference_as_percent_of_the_mean_size": 41.4, "mean_absolute_difference_in_changes_between_members_as_percent_of_their_mean_size": 230.0}}}, {"quantity": "the largest rise on the whole way from the reactants to the products, any desorption included, in eV", "methods_and_checks": ["Plane-wave PAW DFT on slabs in the DFT code, with no zero-point terms. A learned potential proposed the structures, r²SCAN+rVV10 converged them, and any other method is a single point on those. This sort of step hasn't been checked against measurements. Where 17 of our saddles' energies from the gas were set against experiments, mostly for small molecules on silicon and metals, r²SCAN+rVV10 was off by 0.38 eV on average (70% of their mean size), and too low in 16. On the same structures the error was 0.30 eV (55%) in rev-vdW-DF2, 0.28 eV (51%) in RPBE. RPBE has no dispersion term, so can put a state that dispersion binds, as it does a large adsorbed molecule, far too high. The methods' agreement is therefore also counted without it."], "members": [{"member": "AlN(10-10), with one NH₂ on each top Al and one H on each top N", "note": "Its radical was aimed by rule, with no wider search.", "r²SCAN+rVV10": 1.0, "HSE06-D3(BJ)": 0.98, "rev-vdW-DF2": 0.73, "RPBE": 0.51, "ωB97M-V": 1.12}, {"member": "α-cristobalite SiO₂(101) with 4.9 single silanols per nm²", "note": "Its radical was aimed by rule, with no wider search.", "r²SCAN+rVV10": 1.02, "HSE06-D3(BJ)": 1.01, "rev-vdW-DF2": 0.73, "RPBE": 0.79, "ωB97M-V": 1.25}], "agreement": {"margin": 0.03, "all methods but RPBE": {"on_each_member's_sign": {"agree": 2, "disagree": 0}, "on_each_pair's_order": {"agree": 0, "disagree": 0, "too_close_to_tell": 1}}, "all methods": {"on_each_member's_sign": {"agree": 2, "disagree": 0}, "on_each_pair's_order": {"agree": 0, "disagree": 0, "too_close_to_tell": 1}}, "HSE06-D3(BJ) against r²SCAN+rVV10": {"on_each_member's_sign": {"agree": 2, "disagree": 0}, "on_each_pair's_order": {"agree": 0, "disagree": 0, "too_close_to_tell": 1}, "mean_difference": -0.015, "mean_absolute_difference_as_percent_of_the_mean_size": 1.5, "mean_absolute_difference_in_changes_between_members_as_percent_of_their_mean_size": null}, "rev-vdW-DF2 against r²SCAN+rVV10": {"on_each_member's_sign": {"agree": 2, "disagree": 0}, "on_each_pair's_order": {"agree": 0, "disagree": 0, "too_close_to_tell": 1}, "mean_difference": -0.28, "mean_absolute_difference_as_percent_of_the_mean_size": 27.7, "mean_absolute_difference_in_changes_between_members_as_percent_of_their_mean_size": null}, "ωB97M-V against r²SCAN+rVV10": {"on_each_member's_sign": {"agree": 2, "disagree": 0}, "on_each_pair's_order": {"agree": 0, "disagree": 0, "too_close_to_tell": 1}, "mean_difference": 0.175, "mean_absolute_difference_as_percent_of_the_mean_size": 17.3, "mean_absolute_difference_in_changes_between_members_as_percent_of_their_mean_size": null}, "RPBE against r²SCAN+rVV10": {"on_each_member's_sign": {"agree": 2, "disagree": 0}, "on_each_pair's_order": {"agree": 0, "disagree": 0, "too_close_to_tell": 1}, "mean_difference": -0.36, "mean_absolute_difference_as_percent_of_the_mean_size": 35.6, "mean_absolute_difference_in_changes_between_members_as_percent_of_their_mean_size": null}}}, {"quantity": "the saddle's energy from the gas, in eV", "methods_and_checks": ["Plane-wave PAW DFT on slabs in the DFT code, with no zero-point terms. A learned potential proposed the structures, r²SCAN+rVV10 converged them, and any other method is a single point on those. This sort of step hasn't been checked against measurements. Where 17 of our saddles' energies from the gas were set against experiments, mostly for small molecules on silicon and metals, r²SCAN+rVV10 was off by 0.38 eV on average (70% of their mean size), and too low in 16. On the same structures the error was 0.30 eV (55%) in rev-vdW-DF2, 0.28 eV (51%) in RPBE. RPBE has no dispersion term, so can put a state that dispersion binds, as it does a large adsorbed molecule, far too high. The methods' agreement is therefore also counted without it."], "members": [{"member": "AlN(10-10), with one NH₂ on each top Al and one H on each top N", "note": "Its radical was aimed by rule, with no wider search.", "r²SCAN+rVV10": 0.73, "HSE06-D3(BJ)": 0.84, "rev-vdW-DF2": 0.48, "RPBE": 0.51, "ωB97M-V": 1.12}, {"member": "α-cristobalite SiO₂(101) with 4.9 single silanols per nm²", "note": "Its radical was aimed by rule, with no wider search.", "r²SCAN+rVV10": 0.88, "HSE06-D3(BJ)": 0.98, "rev-vdW-DF2": 0.62, "RPBE": 0.79, "ωB97M-V": 1.25}], "agreement": {"margin": 0.03, "all methods but RPBE": {"on_each_member's_sign": {"agree": 2, "disagree": 0}, "on_each_pair's_order": {"agree": 1, "disagree": 0}}, "all methods": {"on_each_member's_sign": {"agree": 2, "disagree": 0}, "on_each_pair's_order": {"agree": 1, "disagree": 0}}, "HSE06-D3(BJ) against r²SCAN+rVV10": {"on_each_member's_sign": {"agree": 2, "disagree": 0}, "on_each_pair's_order": {"agree": 1, "disagree": 0}, "mean_difference": 0.105, "mean_absolute_difference_as_percent_of_the_mean_size": 13.0, "mean_absolute_difference_in_changes_between_members_as_percent_of_their_mean_size": 6.7}, "rev-vdW-DF2 against r²SCAN+rVV10": {"on_each_member's_sign": {"agree": 2, "disagree": 0}, "on_each_pair's_order": {"agree": 1, "disagree": 0}, "mean_difference": -0.255, "mean_absolute_difference_as_percent_of_the_mean_size": 31.7, "mean_absolute_difference_in_changes_between_members_as_percent_of_their_mean_size": 6.7}, "ωB97M-V against r²SCAN+rVV10": {"on_each_member's_sign": {"agree": 2, "disagree": 0}, "on_each_pair's_order": {"agree": 1, "disagree": 0}, "mean_difference": 0.38, "mean_absolute_difference_as_percent_of_the_mean_size": 47.2, "mean_absolute_difference_in_changes_between_members_as_percent_of_their_mean_size": 13.3}, "RPBE against r²SCAN+rVV10": {"on_each_member's_sign": {"agree": 2, "disagree": 0}, "on_each_pair's_order": {"agree": 1, "disagree": 0}, "mean_difference": -0.155, "mean_absolute_difference_as_percent_of_the_mean_size": 19.3, "mean_absolute_difference_in_changes_between_members_as_percent_of_their_mean_size": 86.7}}}, {"quantity": "the adsorption energy, in eV", "methods_and_checks": ["Plane-wave PAW DFT on slabs in the DFT code, with no zero-point terms. A learned potential proposed the structures, r²SCAN+rVV10 converged them, and any other method is a single point on those. This sort of step hasn't been checked against measurements. Where 17 of our saddles' energies from the gas were set against experiments, mostly for small molecules on silicon and metals, r²SCAN+rVV10 was off by 0.38 eV on average (70% of their mean size), and too low in 16. On the same structures the error was 0.30 eV (55%) in rev-vdW-DF2, 0.28 eV (51%) in RPBE. RPBE has no dispersion term, so can put a state that dispersion binds, as it does a large adsorbed molecule, far too high. The methods' agreement is therefore also counted without it."], "members": [{"member": "AlN(10-10), with one NH₂ on each top Al and one H on each top N", "note": "Its radical was aimed by rule, with no wider search.", "r²SCAN+rVV10": -0.15, "HSE06-D3(BJ)": -0.04, "rev-vdW-DF2": -0.14, "RPBE": 0.13, "ωB97M-V": 0.03}, {"member": "α-cristobalite SiO₂(101) with 4.9 single silanols per nm²", "note": "Its radical was aimed by rule, with no wider search.", "r²SCAN+rVV10": -0.1, "HSE06-D3(BJ)": -0.04, "rev-vdW-DF2": -0.09, "RPBE": 0.08, "ωB97M-V": 0.04}], "agreement": {"margin": 0.03, "all methods but RPBE": {"on_each_member's_sign": {"agree": 0, "disagree": 1, "too_close_to_tell": 1}, "on_each_pair's_order": {"agree": 0, "disagree": 0, "too_close_to_tell": 1}}, "all methods": {"on_each_member's_sign": {"agree": 0, "disagree": 2}, "on_each_pair's_order": {"agree": 0, "disagree": 1}}, "HSE06-D3(BJ) against r²SCAN+rVV10": {"on_each_member's_sign": {"agree": 2, "disagree": 0}, "on_each_pair's_order": {"agree": 0, "disagree": 0, "too_close_to_tell": 1}, "mean_difference": 0.085, "mean_absolute_difference_as_percent_of_the_mean_size": 68.0, "mean_absolute_difference_in_changes_between_members_as_percent_of_their_mean_size": 100.0}, "rev-vdW-DF2 against r²SCAN+rVV10": {"on_each_member's_sign": {"agree": 2, "disagree": 0}, "on_each_pair's_order": {"agree": 1, "disagree": 0}, "mean_difference": 0.01, "mean_absolute_difference_as_percent_of_the_mean_size": 8.0, "mean_absolute_difference_in_changes_between_members_as_percent_of_their_mean_size": 0.0}, "ωB97M-V against r²SCAN+rVV10": {"on_each_member's_sign": {"agree": 0, "disagree": 1, "too_close_to_tell": 1}, "on_each_pair's_order": {"agree": 0, "disagree": 0, "too_close_to_tell": 1}, "mean_difference": 0.16, "mean_absolute_difference_as_percent_of_the_mean_size": 128.0, "mean_absolute_difference_in_changes_between_members_as_percent_of_their_mean_size": 80.0}, "RPBE against r²SCAN+rVV10": {"on_each_member's_sign": {"agree": 0, "disagree": 2}, "on_each_pair's_order": {"agree": 0, "disagree": 1}, "mean_difference": 0.23, "mean_absolute_difference_as_percent_of_the_mean_size": 184.0, "mean_absolute_difference_in_changes_between_members_as_percent_of_their_mean_size": 200.0}}}, {"quantity": "the reaction energy, in eV", "methods_and_checks": ["Plane-wave PAW DFT on slabs in the DFT code, with no zero-point terms. A learned potential proposed the structures, r²SCAN+rVV10 converged them, and any other method is a single point on those. This sort of step hasn't been checked against measurements. Where 17 of our saddles' energies from the gas were set against experiments, mostly for small molecules on silicon and metals, r²SCAN+rVV10 was off by 0.38 eV on average (70% of their mean size), and too low in 16. On the same structures the error was 0.30 eV (55%) in rev-vdW-DF2, 0.28 eV (51%) in RPBE. RPBE has no dispersion term, so can put a state that dispersion binds, as it does a large adsorbed molecule, far too high. The methods' agreement is therefore also counted without it."], "members": [{"member": "AlN(10-10), with one NH₂ on each top Al and one H on each top N", "note": "Its radical was aimed by rule, with no wider search.", "r²SCAN+rVV10": 0.85, "HSE06-D3(BJ)": 0.94, "rev-vdW-DF2": 0.59, "RPBE": 0.3, "ωB97M-V": 1.1}, {"member": "α-cristobalite SiO₂(101) with 4.9 single silanols per nm²", "note": "Its radical was aimed by rule, with no wider search.", "r²SCAN+rVV10": 0.92, "HSE06-D3(BJ)": 0.95, "rev-vdW-DF2": 0.64, "RPBE": 0.52, "ωB97M-V": 1.07}], "agreement": {"margin": 0.03, "all methods but RPBE": {"on_each_member's_sign": {"agree": 2, "disagree": 0}, "on_each_pair's_order": {"agree": 0, "disagree": 0, "too_close_to_tell": 1}}, "all methods": {"on_each_member's_sign": {"agree": 2, "disagree": 0}, "on_each_pair's_order": {"agree": 0, "disagree": 0, "too_close_to_tell": 1}}, "HSE06-D3(BJ) against r²SCAN+rVV10": {"on_each_member's_sign": {"agree": 2, "disagree": 0}, "on_each_pair's_order": {"agree": 0, "disagree": 0, "too_close_to_tell": 1}, "mean_difference": 0.06, "mean_absolute_difference_as_percent_of_the_mean_size": 6.8, "mean_absolute_difference_in_changes_between_members_as_percent_of_their_mean_size": 85.7}, "rev-vdW-DF2 against r²SCAN+rVV10": {"on_each_member's_sign": {"agree": 2, "disagree": 0}, "on_each_pair's_order": {"agree": 1, "disagree": 0}, "mean_difference": -0.27, "mean_absolute_difference_as_percent_of_the_mean_size": 30.5, "mean_absolute_difference_in_changes_between_members_as_percent_of_their_mean_size": 28.6}, "ωB97M-V against r²SCAN+rVV10": {"on_each_member's_sign": {"agree": 2, "disagree": 0}, "on_each_pair's_order": {"agree": 0, "disagree": 0, "too_close_to_tell": 1}, "mean_difference": 0.2, "mean_absolute_difference_as_percent_of_the_mean_size": 22.6, "mean_absolute_difference_in_changes_between_members_as_percent_of_their_mean_size": 142.9}, "RPBE against r²SCAN+rVV10": {"on_each_member's_sign": {"agree": 2, "disagree": 0}, "on_each_pair's_order": {"agree": 1, "disagree": 0}, "mean_difference": -0.475, "mean_absolute_difference_as_percent_of_the_mean_size": 53.7, "mean_absolute_difference_in_changes_between_members_as_percent_of_their_mean_size": 214.3}}}]}